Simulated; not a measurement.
{"property": "core-level binding energies and their shifts (XPS)", "surface": "Si(100)-(2×1), with one OH and one H on each dimer, and every OH on the same side of the row", "species": "MoO2Cl2 (dichlorodioxomolybdenum), adsorbed whole. Its Mo is bonded to 1 O of the surface. It accepts 1 hydrogen bond.", "structure_from": "r²SCAN+rVV10 in our DFT code relaxed it, after a search with a learned potential. It's the lowest structure found in which the adsorbate stays whole, but the search also met a lower product of a reaction. In that functional it lies at -0.95 eV from the clean slab and the free adsorbate.", "series": ["Core levels after adsorption of compounds of Mo on Si(100)-(2×1), with one OH and one H on each dimer, and every OH on the same side of the row, changing the ligands", "Core levels after adsorption of MoO2Cl2 on the hydroxylated (100) faces of Si and Ge, changing the share of Ge", "Core levels after adsorption of MoO2Cl2 on Si(100), changing how the surface is ended"], "slab": "The slab was cut from the bulk crystal, with 7 atomic layers and an H-capped back. The lowest 2 layers and their H are held. The best arrangements from annealing with the learned potential PET-MAD-S were at most 0.01 eV lower in DFT. Here its cell has 56 Si, 24 H, 6 O, Mo and 2 Cl in all, on 1.18 nm², which makes 0.85 of the added species per nm². The clean face is metastable, as a rearranged form of a slab of 84 atoms lies about 0.8 eV lower in r²SCAN+rVV10.", "definition": "A binding energy is the energy that takes one electron out of that atom's core shell, with the other electrons relaxed and the nuclei held, as in the main line of an X-ray photoelectron spectrum (XPS). It counts from the clean face's vacuum level, with the substrate's own lines held where they are on the clean face, as spectra are aligned in practice. A measured spectrum counts from the sample's Fermi level, and so lies several eV lower, so it's the distances between the lines here, the substrate's included, that compare with one. A shift is this line less the other, so that a positive one is a higher binding energy. Its initial-state part is the change in the depth of the shell's Kohn–Sham level without a hole, and its final-state part is the rest, which is negative where the hole is better screened. Satellites, multiplets and vibrations are left out.", "method": "Plane-wave PAW DFT in VASP 6.6.1, in r²SCAN, HSE06 and PBEsol, all on that one structure, with a cutoff of 450 eV, real-space projectors, Gaussian smearing of 0.05 eV, a shifted 2×2 mesh, and the Coulomb kernel cut off across the vacuum. The PAW files are Si_GW, H, O, Mo_sv and Cl_GW. Each energy is the difference of two self-consistent total energies, with and without the hole (ΔSCF). The hole is spherical and has no spin, and the rest of the core is frozen. The runs have no spin. The electron leaves the slab. Our own classical correction turns the thin slab, with a hole in every cell, into a thick solid with one hole. It treats the hole as a charge in a layered dielectric (after Komsa and Pasquarello, Phys. Rev. Lett. 110, 095505, 2013), whose permittivity is the slab's own answer to a field in r²SCAN. With a hole the bands' fillings are held, with few or no empty bands, so VASP's warnings of too few bands and of their order are expected. The energy is minimised until a step gains under 3 meV, or for at most 16 steps (twice, if those still gain over 30), in PBEsol from the ground state's orbitals, and then in each other functional from the last one's. That aims at the state which grows out of the ground state, though where the hole pulls an empty level down, electrons can drift into it. HSE06 took one point of that mesh, plus r²SCAN's change from there to the whole mesh. Charges are Bader's, from critic2, and count the hole's own. They're only a rough guide to a shift, since a hole makes its atom's basin swell, and the border between two atoms of one element moves easily. So a species' gain of Bader electrons overstates what the hole draws from the slab, most of all where its atom is bonded to the surface. A bond here is a distance within about 0.4 Å of the sum of two covalent radii.", "scale": "", "known_errors": "Our lab check was on bare and ended faces of Si, Ge, diamond and SiC, small organic molecules on Si and Ge, and bare III–V faces. r²SCAN missed 31 measured shifts between two lines of one element in one sample by 0.12 eV on average, or 25% of their mean size (HSE06 by 0.12 eV and PBEsol by 0.14 eV), and by 0.6 at most, and had the right sign in 24 of the 25 of 0.2 eV or more. It missed 6 distances between lines of unlike elements by 0.17 eV on average, or 0.06% (HSE06 by 0.16 eV and PBEsol by 0.24 eV), and by 0.3 at most. In a change of those from one species or surface to another it missed by 0.23 eV, or 25% of the changes' mean size. That met our own marks. It had no case like this one, with such a species on this sort of substrate, so these values' errors may be larger. A transition metal's own line in a compound is less sure: r²SCAN missed 6 measured shifts of Ti, Cr, Fe and Co between gases by 0.45 eV on average, or 18% (HSE06 by 0.30 eV). The scale of Mo is set in a metallic crystal, and carries over to other materials less well. On such scales r²SCAN's binding energies of gases were off from measurements by -0.1 to +0.1 eV for Sn, -1.2 to -0.3 eV for Ti, -1.1 to -0.3 eV for Cr, +0.3 to +0.4 eV for Fe and +0.2 to +0.9 eV for Co (at most 0.3%), and no other element was tested. A distance between such a line and another element's has that error too, and shifts between like compounds should be surer. On the molecules by which we chose the PAW files, r²SCAN's shifts differed on average from those of all-electron PySCF, whose whole core relaxes, by 0.17 eV for Mo (3%; 4 molecules; 0.04 eV in the final-state part alone), 0.09 eV for Cl (3%; 7 molecules; 0.03 eV in the final-state part alone), 0.03 eV for O (2%; 8 molecules; 0.05 eV in the final-state part alone) and 0.18 eV for Si (7%; 6 molecules; 0.11 eV in the final-state part alone). In tests on a few insulators and semiconductors, a line moved by 0.03 eV on average and 0.16 at most with the holes twice as far apart, at the same coverage (21 holes, in PBEsol); by 0.03 eV on average and 0.10 at most with a thicker slab (9 holes, in PBEsol); by 0.01 eV on average and 0.08 at most with a finer k-mesh (15 holes, in PBEsol); by 0.03 eV on average and 0.13 at most with a cutoff of 600 eV and exact projectors (9 holes, in r²SCAN). No shift of a surface species from a free molecule was checked against measurements, and such a one also has the error of the face's vacuum level. The lines are for this coverage, and include the field of the species in the other cells. In three PBEsol tests outside metals, a quarter of the coverage moved a line by 0.14 to 0.37 eV, or 14 to 27% of the species' change to the vacuum level. A line also depends on its structure: bonds 0.02 Å shorter moved one molecule's Hf 4f by 0.22 eV.", "substrate": {"about": "Its own lines are of a hole on one atom near the clean slab's middle, which is only 6 Å under its outermost atoms, moved by their initial-state shifts to the mean of that element's atoms there.", "binding_energy_eV": {"Si 2p3/2": {"r²SCAN": 103.57, "HSE06": 103.68, "PBEsol": 103.71}}, "standard_deviation_of_those_atoms'_levels_in_r²SCAN_eV": {"Si": 0.15}, "electronic_permittivity_in_the_slab's_middle_in_r²SCAN": 11.5, "change_of_the_vacuum_level_from_the_clean_face's_in_r²SCAN_eV": 0.48}, "lines": [{"line": "Mo 3d5/2", "atom": "Mo1", "which_is": "Mo in MoO2Cl2, bonded to 2 O and 2 Cl, and to O of the surface", "atoms_like_it_with_itself": 1, "bond_lengths_ang": {"O": [1.69, 1.69], "Cl": [2.27, 2.32], "surface O": [2.26]}, "height_over_the_clean_face's_outermost_heavy_atom_ang": 1.1, "doubt": "Its energy was slow to settle, probably as electrons drifted into a level that the hole pulls down. So every functional's value may include some or all of that transfer, and a measured line may be split, or lie higher. The functionals differ by over 1 eV, which is far more than usual.", "binding_energy_eV": {"r²SCAN": 235.93, "HSE06": 236.79, "PBEsol": 235.45}, "shifts": [{"from": "free MoO2Cl2's Mo bonded to 2 O and 2 Cl", "eV": {"r²SCAN": -3.69, "HSE06": -3.48, "PBEsol": -3.69}, "initial-state_part_in_r²SCAN_eV": -0.34, "final-state_part_in_r²SCAN_eV": -3.35}], "in_r²SCAN": {"bader_charge_without_and_with_the_hole_e": [2.5, 2.1], "species'_gain_of_bader_electrons_with_the_hole": 0.76, "correction_for_the_hole's_images_already_included_eV": 2.45}}, {"line": "Cl 2p3/2", "atom": "Cl2", "which_is": "Cl in MoO2Cl2, bonded to Mo", "atoms_like_it_with_itself": 2, "bond_lengths_ang": {"Mo": [2.32]}, "height_over_the_clean_face's_outermost_heavy_atom_ang": 2.0, "rerun": "So r²SCAN and HSE06 were run again from r²SCAN's own ground state, which stops sooner, with less of that transfer, and those are the values here. Where a transfer is real, the first value may be the better one. PBEsol's correction for the images takes the new dipole too. At first r²SCAN gave 203.51 eV.", "doubt": "Its energy was slow to settle, probably as electrons drifted into a level that the hole pulls down. So every functional's value may include some or all of that transfer, and a measured line may be split, or lie higher. ", "binding_energy_eV": {"r²SCAN": 203.72, "HSE06": 203.81, "PBEsol": 203.67}, "shifts": [{"from": "free MoO2Cl2's Cl bonded to Mo", "eV": {"r²SCAN": -2.83, "HSE06": -2.78, "PBEsol": -2.9}, "initial-state_part_in_r²SCAN_eV": -1.18, "final-state_part_in_r²SCAN_eV": -1.65}], "in_r²SCAN": {"bader_charge_without_and_with_the_hole_e": [-0.53, 0.1], "species'_gain_of_bader_electrons_with_the_hole": 0.26, "range_of_the_like_atoms'_initial-state_shifts_from_this_one_eV": [0.0, 0.17], "correction_for_the_hole's_images_already_included_eV": 3.0}}, {"line": "O 1s", "atom": "O3", "which_is": "O in MoO2Cl2, bonded to Mo", "atoms_like_it_with_itself": 2, "bond_lengths_ang": {"Mo": [1.69]}, "height_over_the_clean_face's_outermost_heavy_atom_ang": -0.5, "doubt": "Its energy was slow to settle, probably as electrons drifted into a level that the hole pulls down. So every functional's value may include some or all of that transfer, and a measured line may be split, or lie higher. ", "binding_energy_eV": {"r²SCAN": 535.19, "HSE06": 535.41, "PBEsol": 535.22}, "shifts": [{"from": "free MoO2Cl2's O bonded to Mo", "eV": {"r²SCAN": -3.2, "HSE06": -3.03, "PBEsol": -3.24}, "initial-state_part_in_r²SCAN_eV": -0.62, "final-state_part_in_r²SCAN_eV": -2.58}], "in_r²SCAN": {"bader_charge_without_and_with_the_hole_e": [-0.82, -0.6], "species'_gain_of_bader_electrons_with_the_hole": 0.52, "correction_for_the_hole's_images_already_included_eV": 2.58}}, {"line": "O 1s", "atom": "O4", "which_is": "surface O bonded to H and Si, and to Mo of the species", "atoms_like_it_with_itself": 1, "bond_lengths_ang": {"H": [0.98], "Si": [1.73], "species Mo": [2.26]}, "hydrogen_bonds": ["donated to O, 2.17 Å from the H"], "height_over_the_clean_face's_outermost_heavy_atom_ang": 0.0, "binding_energy_eV": {"r²SCAN": 537.28, "HSE06": 537.31, "PBEsol": 537.21}, "in_r²SCAN": {"bader_charge_without_and_with_the_hole_e": [-1.43, -0.97], "correction_for_the_hole's_images_already_included_eV": 2.72}}], "agreement_of_the_functionals": {"shifts_whose_sign_they_agree_on": 3, "shifts_whose_sign_they_disagree_on": 0, "their_mean_span": "0.18 eV, or 5% of the shifts' mean size"}, "clean_face's_top_atoms'_binding_energies_in_r²SCAN_eV": ["O bonded to H and Si, 0.0 Å deep: 536.60"], "structure": {"about": "In Å, with z along the outward normal. The atoms with lines are numbered, and the rest of the species and the slab's nearest atoms follow.", "cell_ang": [[10.872, 0.0, 0.0], [0.0, 10.872, 0.0], [0.0, 0.0, 23.0]], "atoms": ["Mo1 0.00 0.00 0.00", "Cl2 1.18 1.81 0.85", "O3 -0.67 -0.07 -1.55", "O4 1.94 -0.08 -1.15", "O 0.36 -1.58 0.49", "Cl -1.84 0.47 1.24", "H 2.56 0.64 -0.90", "Si 2.25 -0.73 -2.71", "H -0.65 -2.89 -0.44", "H -1.18 2.69 -1.22", "O -1.21 -3.33 -1.10", "Si 0.38 -1.68 -3.78", "O 4.15 2.08 -1.16", "Si -2.45 1.18 -3.83", "H -3.91 -0.14 -1.23", "Si 3.15 1.02 -3.98", "Si -1.54 3.00 -2.64", "Si 3.93 -2.47 -2.64", "Si -1.02 -0.25 -5.08", "H 4.28 -2.80 -1.23"]}, "run_times": ["the ground state of a slab in VASP, in PBEsol and then r²SCAN, with its answer to a field (89 atoms): 438 s on 16 vCPUs (Intel Xeon).", "the ground state of a slab in VASP, in PBEsol and then r²SCAN and then HSE06 (89 atoms): 620 s on 16 vCPUs (AMD EPYC).", "a core hole of a slab in VASP, in PBEsol and then r²SCAN, 4 runs (89 atoms): 297 to 366 s each on 16 vCPUs (AMD EPYC, Intel Xeon).", "a core hole of a slab in VASP, in PBEsol and then r²SCAN and then HSE06, 4 runs (89 atoms): 335 to 612 s each on 16 vCPUs (AMD EPYC, Intel Xeon).", "a core hole of a slab in VASP, in r²SCAN (89 atoms): 256 s on 16 vCPUs (AMD EPYC).", "a core hole of a slab in VASP, in r²SCAN and then HSE06 (89 atoms): 661 s on 16 vCPUs (AMD EPYC)."]}